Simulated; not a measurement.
{"formula": "RbKZnH4", "space_group": "Cmcm", "property": "electric field gradients and quadrupole couplings", "method": {"name": "r²SCAN", "program": "dft", "known_error": "In our tests on 74 crystals, 83 quadrupole couplings of various elements lay typically 10% from the measured ones, and within 25% four times in five, though small ones can be far off."}, "notes": ["The gradients are for atoms at rest. Vzz is the tensor's principal value of largest size. A coupling is the size of eQVzz/h, for the isotope's tabulated quadrupole moment Q (Stone, IAEA, INDC(NDS)-0833, 2021). A site's number counts its element's sites in the structure's order.", "Our tests had no ²H.", "The remaining notes are on the crystal's structure and ground state.", "The gap in r²SCAN is typically 20 to 30% too narrow, by our tests."], "values": {"sites": {"Rb": {"Vzz_1e21_V_per_m2": -0.98, "asymmetry": 0.17, "isotope": "87Rb", "quadrupole_coupling_size_MHz": 3.16, "highest_NQR_line_MHz": 1.59}, "K": {"Vzz_1e21_V_per_m2": -0.96, "asymmetry": 0.28, "isotope": "39K", "quadrupole_coupling_size_MHz": 1.4, "highest_NQR_line_MHz": 0.707}, "Zn": {"Vzz_1e21_V_per_m2": 1.1, "asymmetry": 0.34, "Vzz_axis": "along a", "isotope": "67Zn", "quadrupole_coupling_size_MHz": 3.25, "highest_NQR_line_MHz": 0.954}, "H1": {"Vzz_1e21_V_per_m2": 0.78, "asymmetry": 0.06, "isotope": "2H", "quadrupole_coupling_size_MHz": 0.054, "highest_NQR_line_MHz": 0.041}, "H2": {"Vzz_1e21_V_per_m2": 0.69, "asymmetry": 0.01, "isotope": "2H", "quadrupole_coupling_size_MHz": 0.048, "highest_NQR_line_MHz": 0.036}}}, "structure": {"cell": {"a": 5.899, "b": 10.38, "c": 8.348}, "sites": [["Rb", "4c", 0, 0.3104, 0.25], ["K", "4a", 0, 0, 0], ["Zn", "4c", 0, 0.6524, 0.25], ["H", "8f", 0, 0.2542, 0.5918], ["H", "8g", 0.2279, 0.5601, 0.25]], "relaxed_in": "r²SCAN", "starting_structure": "a calculated one from the Alexandria database"}, "ground_state": {"method": "r²SCAN", "program": "dft", "energy_above_hull_meV_per_atom": 28, "magnetic_order": "none"}, "run_times": {"this_property": ["r²SCAN single point with electric field gradients (14 atoms, 160 k-points): 11 s on 4 vCPUs (Intel Xeon)."]}}